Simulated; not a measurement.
{"formula": "ZnInF3", "space_group": "Pm-3m", "property": "band gap under pressure", "method": {"name": "r²SCAN, from cells of slightly less and more volume with the shape and atoms relaxed, at 0 K", "program": "dft", "known_error": "In our tests of r²SCAN on nine mostly stiff crystals without moments, the gap's dE/d ln V was on average 1.0 eV from the measured one and its dE/dP 7 meV per GPa, though a soft crystal's error per GPa can be many times that."}, "notes": ["The remaining notes are on the crystal's structure and ground state.", "The gap of a halide in r²SCAN is typically 25 to 35% too narrow, by our tests."], "caution": "Some of these results are doubtful; see the notes after them.", "values": {"gap_slope_with_pressure_meV_per_GPa": -13.5, "gap_slope_with_log_volume_eV": 1.16, "least_direct_gap_slope_with_log_volume_eV": 0.55, "hydrostatic_bulk_modulus_GPa": 85.8}, "structure": {"cell": {"a": 4.116}, "sites": [["Zn", "1a", 0, 0, 0], ["In", "1b", 0.5, 0.5, 0.5], ["F", "3d", 0.5, 0, 0]], "relaxed_in": "r²SCAN", "starting_structure": "a calculated one from the Alexandria database"}, "ground_state": {"method": "r²SCAN", "program": "dft", "energy_above_hull_meV_per_atom": 68, "band_gap_eV": 2.98, "magnetic_order": "none"}, "notes_on_the_results": {"notes": ["With 2% less and more volume (steps of 0.02 in ln V), and the shape and atoms relaxed, the pressure changes by +1.79 and −1.64 GPa, which is a bulk modulus of 85.8 GPa.", "The r²SCAN gap changes by −24 meV when squeezed and by +23 meV when stretched, so dE/d ln V is 1.16 eV and dE/dP is −13.5 meV per GPa.", "The least direct gap changes by −12 meV when squeezed and by +10 meV when stretched, so its dE/d ln V is 0.55 eV and its dE/dP is −6.4 meV per GPa.", "A slope of under 1 eV in the volume is within the method's error, so even its sign is unsure."]}, "run_times": {"this_property": ["r²SCAN relaxation in a fixed cell, 3 runs (5 atoms, 9×9×9 k-mesh, 1 step): 7 to 8 s each on 4 vCPUs (Intel Xeon), summing to 23 s.", "r²SCAN single point with band energies, 3 runs (5 atoms, 128 k-points, bands at 21 k-points): 5 to 6 s each on 4 vCPUs (Intel Xeon), summing to 16 s.", "Together these used 2.6 vCPU-minutes."]}}